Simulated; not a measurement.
{"step": "Ru(CH2CHCHCH)(PhEt)* → Ru(PhEt)* + CH2CHCHCH*", "abbreviations": {"PhEt": "ethylbenzene, C8H10"}, "face": "Ru(0001)", "about": "Part of a network of reactions for the thermal atomic layer deposition of Ru on itself. The slab was cut from the crystal at rev-vdW-DF2's lattice (a = 2.711, c = 4.276 Å), and is 6.4 Å thick, with its lowest 50% of atoms held. In rev-vdW-DF2's tests of this slab with Cl, CO and an adatom, a finer k-mesh than the energies' moved an energy of adsorption by up to 0.01 eV (0.5%), a wider cell (where the site was the same) by 0.01 eV (0.6%), and more held layers by 0.07 eV (3.3%), where the percentages are of those energies' mean size.", "method": "Plane-wave PAW DFT in our DFT code. rev-vdW-DF2 made the structures and vibrations, from starts that learned potentials proposed, and r²SCAN+rVV10, optB88-vdW and RPBE are single points on those structures. optB88-vdW is close kin to rev-vdW-DF2, so their agreement shows little, and RPBE has no dispersion, so it binds large fragments too weakly. A star marks what is adsorbed. Each fragment is alone in its cell on a clean face, where a film that grows is crowded and rough. Energies are electronic, with no zero-point energy unless they say so. The slab is Ru100, with its lowest 50 atoms held, in a cell of 1.59 nm² by 25 Å, with a dipole correction. Its k-mesh is 2×2 shifted for structures and 3×3 shifted for energies, which are extrapolated from a Gaussian smearing of 0.2 eV. Each energy had a search for lower electronic states. rev-vdW-DF2's also tested for a magnet, and the other methods have spin only where it found one. Wavenumbers are with the slab held still, so by the reduced mass the stretch of a bond to one of its atoms is too low, by up to about half where that atom is much the lighter. Reactants and products are each at their lowest found, and apart, from runs that aren't among those timed here. Atoms count as bonded within 1.22 times the sum of their covalent radii plus 0.1 Å, and hollows of different stacking aren't told apart.", "search": "The learned potential PET-MAD began 32 scans, and refined the lowest, which it also tried at 24 other places. Another learned potential climbed from 32 copies of the lowest tops. DFT tried 2 of the lowest paths, and a lower one may exist. Moves between sites and conformers are taken to be faster than the step. One calculator jumped between all these structures, which is the likely cause of any warning on its trajectory's energy.", "known_errors": ["Against 15 barriers of small molecules on Ru, Rh, Ir and NiAl, derived from measurements (three are those of functionals that match molecular beams, one of them RPBE), the mean absolute error was 0.41 eV (46% of the mean size) in rev-vdW-DF2, 0.50 (55%) in r²SCAN+rVV10, 0.35 (39%) in optB88-vdW and 0.16 (18%) in RPBE. On average rev-vdW-DF2 put the 7 from the gas 0.56 eV (77%) too low, the 5 splittings on the surface 0.29 eV (31%) too low and the 3 recombinations 0.28 eV (22%) too high. In rev-vdW-DF2, 29 differences between them of over 0.2 eV (0.87 on average) were 58% off, and 86% had the right sign. So rev-vdW-DF2 missed our pass mark (0.2 eV and 25%, with differences under 50% off and 85% right in sign). RPBE met it. Trends between faces are barely tested. No measured case had a halogen, a precursor or a large ligand, or was on Mo or a silicide.", "In all 26 whole reactions that were checked against tabulated enthalpies (of metal halides, carbonyls and RuO₄), all four methods put the way from the gaseous precursor to the film too far uphill, by a mean 1.6 to 1.9 eV a molecule (47% to 57% of the mean size). Their spread doesn't show this error, and how it's shared among the steps is unknown.", "A random 162 steps were searched again on PET-MAD alone, about three times as hard and from another seed. In rev-vdW-DF2 its top was over 0.1 eV lower (about 14% of a typical barrier) in 24, and that much higher in 11. Only 10 of the lower ones were converged saddles that lead to the products, and those were at most 0.5 eV lower.", "As a test of the program alone, VASP made r²SCAN+rVV10 single points on the same structures for 1099 steps of smaller fragments without spin. Its barriers differed from our DFT code's by a mean 0.004 eV (0.6% of their mean size), and by at most 0.03."], "outcome": "The top is a saddle that was converged on DFT's forces, with a negative curvature along its mode. DFT relaxations from its two sides gave the structures before and after it. Those could stop at 0.05 eV/Å, so either may be a shelf and no true minimum.", "top_above_the_reactants_eV": {"rev-vdW-DF2": 0.17, "r²SCAN+rVV10": 0.15, "optB88-vdW": 0.16, "RPBE": 0.12, "range": "0.05 eV, 33% of their mean size (0.02 eV without RPBE)"}, "reaction_energy_eV": {"rev-vdW-DF2": -0.27, "r²SCAN+rVV10": -0.37, "optB88-vdW": -0.27, "RPBE": -0.44, "range": "0.17 eV, 50% of their mean size (0.10 eV without RPBE)", "signs": "agree"}, "rates": {"about": "By transition-state theory, at kT/h over the highest in free energy of the top and the two sides, with no tunnelling, diffusion or count of equivalent paths. Where two fragments meet, a constant is per site, and is to be multiplied by both coverages. The adsorbate's atoms vibrate harmonically on a rigid slab, with imaginary modes and those under 50 cm⁻¹ raised to that, which understates the entropy of what is loosely bound.", "°C": [200, 300, 400], "forward": {"rev-vdW-DF2_zero_point_change_to_the_top_eV": -0.02, "rev-vdW-DF2_prefactor_over_the_top_at_300_°C_per_s": "5.9e+12", "log10_rate_constant_per_s": {"rev-vdW-DF2": [11.2, 11.5, 11.7], "r²SCAN+rVV10": [11.3, 11.6, 11.8], "optB88-vdW": [11.3, 11.6, 11.8], "RPBE": [11.7, 11.9, 12.1], "range": [0.5, 0.4, 0.4], "range_without_RPBE": [0.1, 0.1, 0.1]}}, "backward": {"rev-vdW-DF2_zero_point_change_to_the_top_eV": 0.0, "rev-vdW-DF2_prefactor_over_the_top_at_300_°C_per_s": "1.9e+12", "log10_rate_constant_per_s": {"rev-vdW-DF2": [7.7, 8.5, 9.0], "r²SCAN+rVV10": [6.7, 7.7, 8.3], "optB88-vdW": [7.7, 8.5, 9.1], "RPBE": [6.3, 7.3, 8.1], "range": [1.4, 1.2, 1.0], "range_without_RPBE": [1.0, 0.8, 0.8]}}}, "in_rev-vdW-DF2": {"apart": {"Ru(CH2CHCHCH)(PhEt)*": "Ru to 3 Ru; C to 2 Ru; H to 1 Ru; C to 1 Ru (×2)", "Ru(PhEt)*": "Ru to 3 Ru", "CH2CHCHCH*": "C to 3 Ru; H to 1 Ru; C to 1 Ru (×3)"}, "along_the_path": {"before": {"eV_against_the_top_on_the_structures_mesh": -0.15, "parting_Ru1–C20_Å": 2.17, "bonded": "Ru to 3 Ru; C to 2 Ru; H to 1 Ru; C to 1 Ru (×2)"}, "top": {"eV_against_the_top_on_the_structures_mesh": 0.0, "parting_Ru1–C20_Å": 2.63, "bonded": "Ru to 3 Ru; C to 3 Ru; H to 1 Ru; C to 1 Ru (×3)"}, "after": {"eV_against_the_top_on_the_structures_mesh": -0.22, "parting_Ru1–C20_Å": 3.44, "bonded": "Ru to 4 Ru; C to 3 Ru; H to 1 Ru; C to 1 Ru (×3)"}}, "at_the_top": {"bonds_to_the_slab_Å": {"Ru1–Ru(s)": [2.58, 2.59, 2.64], "C20–Ru(s)": [2.04, 2.3, 2.32], "H21–Ru(s)": [2.0], "C22–Ru(s)": [2.19], "C24–Ru(s)": [2.38], "C26–Ru(s)": [2.19]}, "own_bonds_Å": {"C2–C6": 1.52, "Ru1–C9": 2.29, "C6–C9": 1.51, "Ru1–C10": 2.23, "C9–C10": 1.43, "Ru1–C12": 2.23, "C10–C12": 1.42, "Ru1–C14": 2.26, "C12–C14": 1.42, "Ru1–C16": 2.29, "C14–C16": 1.42, "Ru1–C18": 2.29, "C9–C18": 1.42, "C16–C18": 1.42, "C20–H21": 1.15, "C20–C22": 1.45, "C22–C24": 1.46, "C24–C26": 1.43}, "bader_charge_e": -0.31, "bader_charges_e": {"Ru1": 0.35, "C2": 0.02, "C6": 0.05, "C9": -0.05, "C10": -0.09, "C12": -0.07, "C14": -0.07, "C16": -0.07, "C18": -0.09, "C20": -0.4, "C22": -0.11, "C24": -0.1, "C26": -0.15}, "work_function_eV": {"clean": 5.29, "with_it": 4.12}, "d_band_centre_of_the_bonded_atoms_when_clean_eV": -1.46, "largest_move_of_a_slab_atom_Å": 0.1, "wavenumbers_cm-1": "98i 27 43 68 74 88 94 115 141 157 186 223 252 271 278 292 312 318 390 395 400 434 476 494 525 590 601 625 719 739 746 761 794 812 847 857 869 881 909 918 929 964 975 994 1015 1036 1054 1067 1096 1130 1136 1168 1186 1206 1249 1270 1324 1339 1360 1367 1372 1394 1402 1419 1437 1439 1445 1474 1498 2429 2882 2916 2922 2980 2986 3002 3004 3013 3063 3084 3088 3089 3098 3109", "structure_Å": "Ru1 0.00 0.00 2.09; C2 -1.61 -3.47 3.78; H3 -2.39 -4.25 3.69; H4 -0.91 -3.62 2.94; H5 -1.07 -3.64 4.72; C6 -2.25 -2.09 3.71; H7 -2.88 -2.01 2.80; H8 -2.95 -1.96 4.56; C9 -1.31 -0.91 3.73; C10 -1.79 0.38 3.36; H11 -2.82 0.48 3.01; C12 -0.95 1.53 3.41; H13 -1.34 2.49 3.09; C14 0.40 1.40 3.82; H15 1.06 2.27 3.81; C16 0.89 0.12 4.19; H17 1.94 0.00 4.46; C18 0.05 -1.02 4.14; H19 0.46 -2.00 4.40; C20 2.57 -0.16 1.55; H21 2.68 0.93 1.92; C22 3.61 -0.97 2.14; H23 4.38 -0.49 2.76; C24 3.56 -2.43 2.19; H25 4.51 -2.90 2.50; C26 2.40 -3.25 2.24; H27 2.52 -4.26 2.64; H28 1.44 -2.77 2.45; Ru(s) -1.30 -0.87 0.04; Ru(s) 1.41 -0.85 0.02; Ru(s) 0.08 1.60 0.05; Ru(s) 4.18 -0.85 0.03; Ru(s) 2.83 1.54 0.03; Ru(s) 2.80 -3.22 0.08"}}, "notes": ["Whatever has over nine atoms other than H is in a wider cell than the rest. Each energy is taken against its own cell's clean slab."], "run_times": ["a search for a fragment's poses with the learned potential PET-MAD (128 atoms): 1,244 s on 16 vCPUs (AMD EPYC).", "a search for a step's saddles with the learned potential PET-MAD (128 atoms): 1,680 s on 16 vCPUs (AMD EPYC).", "rev-vdW-DF2 search for a saddle and its ends in our DFT code, with the learned potential PET-MAD choosing the steps (128 atoms): 2,032 s on 16 vCPUs (AMD EPYC).", "rev-vdW-DF2 relaxation of a slab in our DFT code (100 atoms): 82 s on 16 vCPUs (AMD EPYC).", "rev-vdW-DF2 single point on a slab in our DFT code, with a search for lower electronic states, 2 runs (100 atoms): 47 to 779 s each on 16 vCPUs (AMD EPYC).", "r²SCAN+rVV10 single point on a slab in our DFT code, with a search for lower electronic states, 2 runs (100 to 128 atoms): 266 to 533 s each on 16 vCPUs (AMD EPYC).", "optB88-vdW single point on a slab in our DFT code, with a search for lower electronic states, 2 runs (100 to 128 atoms): 78 to 186 s each on 16 vCPUs (AMD EPYC).", "RPBE single point on a slab in our DFT code, with a search for lower electronic states, 2 runs (100 to 128 atoms): 54 to 103 s each on 16 vCPUs (AMD EPYC).", "searches for saddles and their ends with a learned potential, and not DFT (128 atoms): 21 s on one shared H100.", "a run of our DFT code that needed more memory (128 atoms): 1,000 s on 16 vCPUs (AMD EPYC).", "rev-vdW-DF2 single point on a slab in our DFT code, with a search for lower electronic states (128 atoms): 515 s on 32 vCPUs (AMD EPYC).", "rev-vdW-DF2 force constants of an adsorbate by finite differences in our DFT code, 5 runs (128 atoms): 1,340 to 1,795 s each on 16 vCPUs (AMD EPYC)."]}